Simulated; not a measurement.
{"formula": "C7H5BrO2", "space_group": "P2_1/c", "property": "Bader charges", "method": {"name": "r²SCAN+rVV10, with Bader's analysis of the density", "program": "our DFT code", "known_error": "In our tests on over 100 crystals, our DFT code's and VASP's mean charges of an element differed by 0.01 e in the median, and by about 0.3 e at most, in perchlorates, where our DFT code's match a calculation with all the electrons."}, "notes": ["Sites are numbered by element in the order of the structure's list, and are given only where an element's atoms differ by 0.05 e or more.", "A Bader charge is not an oxidation state: in a salt it's usually smaller, and in an alloy it also counts how the atoms share the space.", "Our own script averages the atoms' charges, and gives any maximum of the density on a bond between two like atoms of a non-metal or metalloid to those atoms.", "The remaining notes are on the crystal's structure and ground state.", "In a crystal of molecules, the gap in r²SCAN+rVV10 was typically 35 to 45% narrower than by G₀W₀ in our tests."], "values": {"mean_charges_e": {"C": 0.22, "H": 0.21, "O": -1.24, "Br": -0.09}, "charges_of_unlike_sites_e": {"C1": -0.11, "C2": 1.65, "C3": 0.02, "C4": -0.01, "C5": 0.0, "C6": -0.02, "C7": -0.02, "H1": 0.66, "H2": 0.09, "H3": 0.1, "H4": 0.12, "H5": 0.09}, "mean_basin_volumes_Å3": {"C": 10.0, "H": 5.3, "O": 16.5, "Br": 37.2}}, "structure": {"cell": {"a": 5.896, "b": 4.645, "c": 25.014, "beta": 99.72}, "sites": [["C", "4e", 0.0293, 0.1836, 0.1646], ["C", "4e", 0.0499, 0.2029, 0.452], ["C", "4e", 0.079, 0.1037, 0.6295], ["C", "4e", 0.0942, -0.0197, 0.4129], ["C", "4e", 0.1868, 0.5578, 0.3408], ["C", "4e", 0.3122, 0.6452, 0.9193], ["C", "4e", 0.3575, 0.6454, 0.383], ["H", "4e", 0.1679, 0.5236, 0.5302], ["H", "4e", 0.2208, 0.1076, 0.8127], ["H", "4e", 0.2478, 0.4937, 0.1342], ["H", "4e", 0.444, 0.5786, 0.9525], ["H", "4e", 0.4748, 0.0445, 0.1123], ["O", "4e", 0.1553, 0.68, 0.558], ["O", "4e", 0.1972, 0.2298, 0.9911], ["Br", "4e", 0.2649, 0.0461, 0.2201]], "relaxed_in": "r²SCAN+rVV10", "starting_structure": "a measured one from the Crystallography Open Database"}, "ground_state": {"method": "r²SCAN+rVV10", "program": "our DFT code", "energy_above_hull_meV_per_atom": 215, "magnetic_order": "none"}, "run_times": {"this_property": ["Our DFT code, r²SCAN+rVV10 single point with Bader charges (60 atoms, 60 k-points): 41 s on 16 vCPUs (Intel Xeon)."]}}